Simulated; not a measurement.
{"formula": "K4PtP2S8", "space_group": "P-1", "property": "electric field gradients and quadrupole couplings", "method": {"name": "r²SCAN+rVV10", "program": "dft", "known_error": "In our tests on 74 crystals, 83 quadrupole couplings of various elements lay typically 10% from the measured ones, and within 25% four times in five, though small ones can be far off."}, "notes": ["The gradients are for atoms at rest. Vzz is the tensor's principal value of largest size. A coupling is the size of eQVzz/h, for the isotope's tabulated quadrupole moment Q (Stone, IAEA, INDC(NDS)-0833, 2021). A site's number counts its element's sites in the structure's order.", "Spin–orbit coupling is left out, which can move the gradients at and beside Pt. In our tests it moved some heavy elements' by next to nothing, and Bi's in Bi₂Se₃ by over half.", "The remaining notes are on the crystal's structure and ground state.", "The gap in r²SCAN+rVV10 is typically 20 to 30% too narrow, by our tests."], "caution": "Some of these results are doubtful; see the notes after them.", "structure": {"cell": {"a": 6.313, "b": 6.849, "c": 8.941, "alpha": 88.36, "beta": 82.43, "gamma": 84.55}, "sites": [["K", "2i", 0.2486, 0.7849, 0.5294], ["K", "2i", 0.2877, 0.3324, 0.1406], ["Pt", "1a", 0, 0, 0], ["P", "2i", 0.1762, 0.2707, 0.7352], ["S", "2i", 0.1355, 0.8064, 0.1915], ["S", "2i", 0.2446, 0.2618, 0.5084], ["S", "2i", 0.2263, 0.5285, 0.8192], ["S", "2i", 0.3268, 0.0357, 0.8488]], "relaxed_in": "r²SCAN+rVV10", "starting_structure": "a guess, made by putting other elements into another crystal's structure, and relaxing or resizing it with learned potentials"}, "values": {"sites": {"K1": {"Vzz_1e21_V_per_m2": 1.55, "asymmetry": 0.48, "Vzz_axis": "at 79° to its shortest bond (to S)", "isotope": "39K", "quadrupole_coupling_size_MHz": 2.26, "highest_NQR_line_MHz": 1.17}, "K2": {"Vzz_1e21_V_per_m2": 0.9, "asymmetry": 0.5, "Vzz_axis": "at 47° to its shortest bond (to S)", "isotope": "39K", "quadrupole_coupling_size_MHz": 1.31, "highest_NQR_line_MHz": 0.68}, "Pt": {"Vzz_1e21_V_per_m2": null}, "P": {"Vzz_1e21_V_per_m2": 2.67, "asymmetry": 0.85}, "S1": {"Vzz_1e21_V_per_m2": -17.0, "asymmetry": 0.85, "isotope": "33S", "quadrupole_coupling_size_MHz": 28.6, "highest_NQR_line_MHz": 15.9}, "S2": {"Vzz_1e21_V_per_m2": 17.9, "asymmetry": 0.19, "isotope": "33S", "quadrupole_coupling_size_MHz": 30.0, "highest_NQR_line_MHz": 15.1}, "S3": {"Vzz_1e21_V_per_m2": 19.3, "asymmetry": 0.21, "isotope": "33S", "quadrupole_coupling_size_MHz": 32.3, "highest_NQR_line_MHz": 16.3}, "S4": {"Vzz_1e21_V_per_m2": -16.9, "asymmetry": 0.83, "isotope": "33S", "quadrupole_coupling_size_MHz": 28.3, "highest_NQR_line_MHz": 15.7}}}, "ground_state": {"method": "r²SCAN+rVV10", "program": "dft", "energy_above_hull_meV_per_atom": 0, "magnetic_order": "none"}, "notes_on_the_results": {"notes": ["In 10²¹ V/m², Vzz comes out as −3.47 (asymmetry 0.29) at Pt. That isn't given as a value, since it's what is left of large parts that cancel, on which our codes have disagreed.", "Where the asymmetry is near 1, Vzz's sign and axis say little."]}, "run_times": {"this_property": ["r²SCAN+rVV10 single point with electric field gradients (15 atoms, 108 k-points): 9 s on 16 vCPUs (AMD EPYC)."]}}